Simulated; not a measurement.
{"formula": "InSbTe3", "space_group": "P2_1/m", "property": "lattice thermal conductivity", "of": {"temperature_K": 600}, "method": {"name": "the phonons' Boltzmann equation with three-phonon, four-phonon and isotope scattering but none by electrons, and wave-like tunnelling between branches, on forces from r²SCAN+rVV10", "program": "The DFT code, phono3py 4.13 and FourPhonon 1.3, with our own scripts for the force constants", "known_error": "In our tests near 300 K, some in PBEsol, crystals that were too anharmonic for this method or had imaginary modes came out at 0.3 to 4 times the measured value."}, "notes": ["The crystal is taken as perfectly ordered, and any mixing of its elements on one kind of site, as in a solid solution, would usually lower the conductivity, and greatly if their masses differ widely.", "An element's sites are numbered in the order in which the structure lists them.", "The supercells' electrons are smeared by 0.2 eV, which weakens any anomaly that comes from the Fermi surface.", "Wavevectors q are in the reciprocal axes of the conventional cell.", "The values leave out spin–orbit coupling."], "caution": "Some of these results are doubtful; see the notes after them.", "values": {"conductivity_W_per_m_K": null}, "structure": {"cell": {"a": 7.307, "b": 4.265, "c": 10.374, "beta": 89.34}, "sites": [["In", "2e", 0.0833, 0.25, 0.1871], ["Sb", "2e", 0.4122, 0.25, 0.8083], ["Te", "2e", 0.0808, 0.25, 0.6554], ["Te", "2e", 0.4186, 0.25, 0.3479], ["Te", "2e", 0.7631, 0.25, -0.0044]], "relaxed_in": "r²SCAN+rVV10", "starting_structure": "a calculated one from the Alexandria database"}, "ground_state": {"method": "r²SCAN+rVV10", "program": "dft", "energy_above_hull_meV_per_atom": 13, "magnetic_order": "none"}, "notes_on_the_results": {"notes": ["The conductivity isn't settled, since in displacements as large as thermal motion's at 600 K the cubic forces are 31.8% of the harmonic ones, and we trust force constants of the lattice at rest only up to 30%. The fitted force constants give no imaginary phonon.", "Its phonons' widths are on average 8.7% of their frequencies, where we trust this perturbation theory only up to 8%. Much of the heat would pass by tunnelling between modes, which this method overestimates in a crystal of weakly bound layers, chains or molecules. The solution itself came to 0.65 W/(m K), as a mean over directions. That and the figures below may be far off, and count as no values. In our tests, crystals that were too anharmonic mostly came out at 0.4 to 0.9 times their measured conductivities, but CuI at 4 times. The force constants were fitted to the forces in 142 randomly displaced supercells, without the long-range forces of Born charges, which need a gap.", "By direction, the solution came to 0.77 W/(m K) along a, 0.90 along b and 0.29 along c. The lowest isn't settled, since much of it is tunnelling between modes, which this method overestimates across weakly bound layers or chains.", "In r²SCAN+rVV10 the crystal has no gap, or one of under 0.1 eV. Heat that electrons carry, which is most of a good metal's, is left out, and so is their scattering of phonons. In our test, InAs, InSb and black phosphorus, whose calculated gaps are under 0.1 eV, came within 13% of their measured conductivities. Cu, TiC and θ-TaN came within 15% of the lattice's part in published calculations that have that scattering, but W was 4 times as high. Al was about 2 to 3.5 times as high as published even without it. TiN, HfN, TaC and NbC, which were checked for their high values, were 4 to 9 times as high as published lattice parts.", "The heat capacity is 1.28 MJ/(m³ K). In displacements as large as classical thermal motion's, the cubic forces are 32% of the harmonic ones. The strongest bonds set that figure, which says little of a loosely held atom. Over all the modes, most of which carry little heat, the phonons' widths are on average 8.7% of their frequencies. Four-phonon collisions make 11% of the scattering of those that carry the heat.", "Half of the heat is carried by phonons below 24 cm⁻¹, and nine tenths below 70, in a spectrum that reaches 173. Half is carried by free paths of over 15 nm, in modes that hold 0.72% of the heat capacity. Half is carried by phonons that are faster than 1.5 km/s, and half by those that live longer than 8.4 ps. These medians follow whichever modes still carry the heat, so more scattering can raise them.", "By frequency, in steps of 20 cm⁻¹ from zero, the shares of the heat are 40, 36, 11, 5, 2 and 2%, with 4% above 120. By branch, counted from the lowest at each wavevector, the first 6 carry 21, 27, 31, 2, 2 and 2%, and the other 24 together 16%.", "These are the 8 modes with the largest shares of the heat on this mesh of 945 wavevectors, each with its number of equivalent wavevectors, its frequency, speed and lifetime, and their joint share: branch 3 at q = (1/9, 0, 0), ×2, 15 cm⁻¹, 3.0 km/s, 36 ps, 3.5%; branch 3 at q = (0, 1/15, 0), ×2, 16 cm⁻¹, 3.0 km/s, 25 ps, 2.7%; branch 3 at q = (0, 0, 1/7), ×2, 11 cm⁻¹, 2.3 km/s, 48 ps, 2.3%; branch 3 at q = (1/9, 1/15, 0), ×4, 23 cm⁻¹, 3.0 km/s, 13 ps, 2.1%; branch 3 at q = (0, 1/15, 1/7), ×4, 19 cm⁻¹, 2.7 km/s, 16 ps, 2.1%; branch 3 at q = (1/9, 1/15, 1/7), ×4, 25 cm⁻¹, 2.8 km/s, 16 ps, 2.0%; branch 2 at q = (1/9, 1/15, 0), ×4, 11 cm⁻¹, 1.6 km/s, 40 ps, 1.8%; branch 2 at q = (0, 1/15, 0), ×2, 10 cm⁻¹, 1.9 km/s, 41 ps, 1.6%. The modes nearest Γ also stand for the longer waves that the mesh misses, so their shares, and those of the lowest frequencies, depend on the mesh.", "It would be 10% higher without four-phonon scattering, the same with one isotope of each element, and 1% lower by relaxation times, which treat every collision as resisting the flow. Tunnelling between modes gives 27% of it, or 0.18 W/(m K), which is left out of the shares of the heat above. Our own correction for the longest sound waves, which phono3py's mesh samples poorly, gives 10% of the conductivity. In grains of 100 nm, whose walls scatter every phonon, it is 0.56 W/(m K), or 86% as much. That includes 0.18 W/(m K) of tunnelling, which was calculated again with the walls' scattering added to the modes' widths. Of the heat in those grains, tunnelling aside, half is carried below 29 cm⁻¹ and nine tenths below 84, and the lowest three branches carry 73%. Tunnelling isn't calculated again for the mean values without four-phonon scattering and with one isotope of each element, but is held at 0.18 W/(m K).", "By the fitted force constants, the lowest optical mode at Γ is 36 cm⁻¹, moving the atoms mostly along a, with 59% of its kinetic energy on Te (34% on Te2 and 23% on Te1), 24% on In and 17% on Sb; and the lowest mode of the waves that double the cell, at q = (0, 0, 1/2), is 15 cm⁻¹, moving the atoms mostly along a, with 61% of its kinetic energy on Te (21% on Te3 and 20% on Te2), 20% on Sb and 19% on In. Under 40 cm⁻¹ the fit can be off by tens of cm⁻¹, and can hide a weak instability. A mode can be low because its atoms are heavy, so these shares needn't show which atom is held most loosely.", "At 600 K its phonons are strongly damped. Heat then also shifts their frequencies, which is left out, and can change the value by a third or more.", "A separate calculation of its harmonic spectrum, by frozen waves, found no imaginary mode at its own wavevectors.", "The remaining notes are on the crystal's structure and ground state.", "The crystal's relaxation moved far from the starting structure.", "The ground state's bands, in r²SCAN+rVV10, touch or overlap only slightly, and that functional can close a real gap."]}, "run_times": {"this_property": ["Drawing of randomly displaced supercells: 1 s on 4 vCPUs (AMD EPYC).", "r²SCAN+rVV10 single point, 146 runs: from 12 s (30 atoms, 24 k-points) to 1.8 min (50 atoms, 40 k-points) on 16 vCPUs, summing to 78 min.", "phono3py and FourPhonon, phonon Boltzmann transport with three-phonon scattering and randomly sampled four-phonon processes, after a fit of force constants to given forces (10 atoms, 945 three-phonon q-points): 6.2 min on 16 vCPUs (AMD EPYC).", "Together these used 22 vCPU-hours."]}}